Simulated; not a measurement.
{"series": "Loss of OH from MMe(OH)2 as a radical, in the gas", "what_changes": "the central atom, M", "about": "These values are gathered from the members' own records, and the series may have further members that aren't given here. A pair of members is compared in the methods that have both. The methods disagree on it if two put it in opposite orders, each by more than any stated margin, and it's otherwise too close to tell if one is within that margin. Signs are counted likewise. A percentage is null where the mean size is within the margin. Agreement between methods doesn't show that they're right.", "quantities": [{"quantity": "the reaction's enthalpy at 298 K, in kJ/mol", "methods_and_checks": ["Single points, in Gaussian bases, on PBE0-D3(BJ) structures, with shared vibrational and spin–orbit terms. CCSD(T) is in a triple-zeta basis, with MP2's correction to quadruple zeta. A member may never have been made. The check that follows covers only the members that are marked as within it. On 36 measured main-group bond enthalpies (nearly all to H, halogens or alkyls, and none of them to Ga or In), ωB97M-V is off by a mean of 10 kJ/mol (3.1%), and passes the marks that were set beforehand."], "members": [{"member": "BMe(OH)2", "ωB97M-V": 619.6, "PBE0-D3(BJ)": 598.5, "r²SCAN-D4": 591.6, "ωB97M(2)": 618.5, "CCSD(T)": 614.8}, {"member": "AlMe(OH)2", "ωB97M-V": 545.3, "PBE0-D3(BJ)": 516.3, "r²SCAN-D4": 520.2, "ωB97M(2)": 542.0, "CCSD(T)": 543.2}, {"member": "GaMe(OH)2", "ωB97M-V": 434.6, "PBE0-D3(BJ)": 422.9, "r²SCAN-D4": 422.3, "ωB97M(2)": 443.2, "CCSD(T)": 445.3}, {"member": "InMe(OH)2", "ωB97M-V": 367.7, "PBE0-D3(BJ)": 351.4, "r²SCAN-D4": 350.0, "ωB97M(2)": 372.0, "CCSD(T)": 368.6}], "agreement": {"margin": 4.0, "all methods": {"on_each_member's_sign": {"agree": 4, "disagree": 0}, "on_each_pair's_order": {"agree": 6, "disagree": 0}}, "PBE0-D3(BJ) against ωB97M-V": {"on_each_member's_sign": {"agree": 4, "disagree": 0}, "on_each_pair's_order": {"agree": 6, "disagree": 0}, "mean_difference": -19.5, "mean_absolute_difference_as_percent_of_the_mean_size": 4.0, "mean_absolute_difference_in_changes_between_members_as_percent_of_their_mean_size": 6.5}, "r²SCAN-D4 against ωB97M-V": {"on_each_member's_sign": {"agree": 4, "disagree": 0}, "on_each_pair's_order": {"agree": 6, "disagree": 0}, "mean_difference": -20.8, "mean_absolute_difference_as_percent_of_the_mean_size": 4.2, "mean_absolute_difference_in_changes_between_members_as_percent_of_their_mean_size": 6.3}, "ωB97M(2) against ωB97M-V": {"on_each_member's_sign": {"agree": 4, "disagree": 0}, "on_each_pair's_order": {"agree": 6, "disagree": 0}, "mean_difference": 2.12, "mean_absolute_difference_as_percent_of_the_mean_size": 0.9, "mean_absolute_difference_in_changes_between_members_as_percent_of_their_mean_size": 4.7}, "CCSD(T) against ωB97M-V": {"on_each_member's_sign": {"agree": 4, "disagree": 0}, "on_each_pair's_order": {"agree": 6, "disagree": 0}, "mean_difference": 1.18, "mean_absolute_difference_as_percent_of_the_mean_size": 0.9, "mean_absolute_difference_in_changes_between_members_as_percent_of_their_mean_size": 5.7}}}, {"quantity": "the length of the bond that breaks, in Å", "methods_and_checks": ["Relaxed in PBE0-D3(BJ), in the DFT code. On 33 measured gas-phase bond lengths, PBE0-D3(BJ) is off by a mean of 0.009 Å (0.5%), and passes the marks that were set beforehand."], "members": [{"member": "BMe(OH)2", "PBE0-D3(BJ)": 1.373}, {"member": "AlMe(OH)2", "PBE0-D3(BJ)": 1.699}, {"member": "GaMe(OH)2", "PBE0-D3(BJ)": 1.785}, {"member": "InMe(OH)2", "PBE0-D3(BJ)": 1.993}]}]}